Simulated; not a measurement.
{"formula": "CdCr2Se4", "space_group": "Fd-3m", "property": "relaxed structure and ground state", "method": {"name": "rVV10", "program": "VASP 6.6.1", "in_general": "The crystal is relaxed with density functional theory in VASP, a plane-wave PAW code, using rVV10, a nonlocal van der Waals functional, with spin. DFT starts from a learned potential's guess (PET-MAD or PET-OMat) where that lies near the starting structure, and from the starting structure too where the guess goes far. A few collinear magnetic orders are tried wherever a moment survives, and the relaxation keeps the starting symmetry unless such an order lowers it. All this is at 0 K, for perfectly ordered crystals, without zero-point energy, spin–orbit coupling or a Hubbard U. VASP gives the energies, forces and stresses, and our own optimiser moves the atoms and the cell, with the stress corrected for the finite cutoff.", "caveats": ["This functional's exchange is a GGA's, which makes a magnetic insulator's gap far too narrow, or closes it. In our test rev-vdW-DF2 gave NiCl₂ 1.0 eV, where HSE06 gave 4.2."]}, "notes": ["This functional's exchange is a GGA's, which makes a magnetic insulator's gap far too narrow, or closes it. In our test rev-vdW-DF2 gave NiCl₂ 1.0 eV, where HSE06 gave 4.2."], "values": {"volume_Å3_per_atom": 23.29, "density_g_per_cm3": 5.42, "formation_energy_eV_per_atom": -0.504, "band_gap_eV": 0.37, "least_direct_gap_eV": 0.46, "magnetic_order": "ferromagnetic", "net_spin_moment_μB_per_formula_unit": 6.0, "largest_atomic_spin_moment_μB": 2.83}, "structure": {"origin_choice": 2, "cell": {"a": 10.926}, "sites": [["Cd", "8a", 0.125, 0.125, 0.125], ["Cr", "16d", 0.5, 0.5, 0.5], ["Se", "32e", 0.265, 0.265, 0.265]], "relaxed_in": "rVV10", "starting_structure": "a measured one from the Crystallography Open Database", "before_relaxation": {"space_group": "Fd-3m", "origin_choice": 2, "cell": {"a": 10.74}, "sites": [["Cd", "8a", 0.125, 0.125, 0.125], ["Cr", "16d", 0.5, 0.5, 0.5], ["Se", "32e", 0.2644, 0.2644, 0.2644]]}}, "measured": ["Measured at an unlisted temperature: a = 10.740 Å (Raccah et al., Journal of Applied Physics, 1966; COD 9012053). The relaxed volume is 5.3% larger. In the measured cell, the relaxed fractional coordinates put every atom within 0.02 Å of its measured place."], "notes_on_the_results": {"notes": ["Relaxed CdCr₂Se₄: space group Fd-3m, 14 atoms in the primitive cell, 23.29 Å³ per atom, 5.42 g/cm³", "Neighbours: Cd has 4 Se at 2.65 Å [CdSe₄ tetrahedron]. Cr has 6 Se at 2.58 Å [CrSe₆ octahedron, angles 82 to 98°]. Se has 3 Cr at 2.58 Å and 1 Cd at 2.65 Å. The shortest Cr–Cr distance is 3.86 Å.", "Formation energy: −0.504 eV per atom, from hcp Cd (space group P6_3/mmc), antiferromagnetic bcc Cr (space group Im-3m) and trigonal Se (space group P3_121).", "Magnetism: ferromagnetic, with a net moment of 6.00 μB per formula unit (μ₀M = 0.429 T). The moments within atomic spheres, whose radii are about 0.4 of each atom's shortest bond and so grow with it, are Cr 2.83, Se −0.07 μB.", "This is the lowest state found from six collinear starts. On the structure relaxed from parallel spins, rougher runs with fewer k-points give the states these energies in meV per Cr, by the share of Cr–Cr pairs that are opposed: parallel, 0; 1/4 at 3.86 Å and half at 6.69 Å, +10.1; 1/3 at 3.86 Å and 2/3 at 6.69 Å, +12.9; 2/3 at 3.86 Å and 1/3 at 6.69 Å, +36. With each relaxed and with the full k-points, the best other state lies 10.2 meV per Cr higher. The gap depends on that small lead: on the k-points of the final runs in rVV10, the opposed order at +10.2 meV per Cr has a gap about 0.5 eV wider than this one's. The list leaves out further states, from +46 up.", "Band gap (rVV10): 0.37 eV, from the top of the valence bands at a point near k = (0.29, 0.29, 0) in the majority spin to the bottom of the conduction bands at Γ in the other. At their nearest, the two edges' k-points lie 0.23 Å⁻¹ apart. The least direct gap within one spin is 0.46 eV, at Γ. Here k is in the reciprocal axes of the conventional cell."]}, "run_times": {"this_calculation": ["VASP, rVV10 single point, 6 runs (14 atoms): from 40 s (3×3×3 k-mesh, light settings) to 2.3 min (4×4×4 k-mesh, spin-polarised) on 16 vCPUs, summing to 8.3 min.", "VASP, rVV10 single point, 4 runs (28 atoms, spin-polarised): from 2.5 min (16 k-points, light settings) to 5.5 min (32 k-points) on 32 vCPUs, summing to 16 min.", "The learned potential PET-OMat, finite-difference Hessian to precondition DFT's relaxation, 2 runs: 9 s (14 atoms) and 10 s (28 atoms) on 4 vCPUs (AMD EPYC).", "VASP, rVV10 relaxation (14 atoms, 3×3×3 k-mesh, spin-polarised, 3 steps): 4.8 min on 16 vCPUs (AMD EPYC).", "VASP, rVV10 relaxation (28 atoms, 32 k-points, spin-polarised, 3 steps): 14 min on 32 vCPUs (AMD EPYC).", "VASP, rVV10 single point with band energies (14 atoms, 4×4×4 k-mesh, bands at 42 k-points, spin-polarised): 7.5 min on 16 vCPUs (AMD EPYC).", "Together these used 22 vCPU-hours."]}}